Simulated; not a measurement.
{"formula": "Ho2Al3Si2", "space_group": "C2/m", "property": "electric field gradients and quadrupole couplings", "method": {"name": "r²SCAN", "program": "our DFT code", "known_error": "In our tests on 74 crystals, 83 quadrupole couplings of various elements lay typically 10% from the measured ones, and within 25% four times in five, though small ones can be far off."}, "notes": ["The gradients are for atoms at rest. Vzz is the tensor's principal value of largest size. A coupling is the size of eQVzz/h, for the isotope's tabulated quadrupole moment Q (Stone, IAEA, INDC(NDS)-0833, 2021). A site's number counts its element's sites in the structure's order.", "In our tests on five metals of lanthanides with 4f in the core, each relaxed in both codes, our DFT code's and VASP's gradients at atoms other than the lanthanide and Pt differed by up to a quarter, and small ones and their asymmetries by more.", "Any hyperfine field from the 4f moments of Ho is left out.", "The remaining notes are on the crystal's structure and ground state.", "Ho is calculated as trivalent, with its 4f electrons held in the core, so their moment and levels are left out. Its PAW file is pslibrary's, regenerated with an added f projector that was set by agreement with VASP."], "caution": "Some of these results are doubtful; see the notes after them.", "structure": {"cell": {"a": 10.084, "b": 4.02, "c": 6.566, "beta": 100.8}, "sites": [["Ho", "4i", 0.3802, 0, 0.6774], ["Al", "2a", 0, 0, 0], ["Al", "4i", 0.3062, 0, 0.1319], ["Si", "4i", 0.0928, 0, 0.6405]], "relaxed_in": "r²SCAN", "starting_structure": "a measured one from the Crystallography Open Database"}, "values": {"sites": {"Ho": {"Vzz_1e21_V_per_m2": null}, "Al1": {"Vzz_1e21_V_per_m2": 2.0, "asymmetry": 0.85, "Vzz_axis": "at 47° to its shortest bond (to Si)", "isotope": "27Al", "quadrupole_coupling_size_MHz": 7.07, "highest_NQR_line_MHz": 1.92}, "Al2": {"Vzz_1e21_V_per_m2": -0.76, "asymmetry": 0.35, "Vzz_axis": "at 90° to its shortest bond (to Si)", "isotope": "27Al", "quadrupole_coupling_size_MHz": 2.7, "highest_NQR_line_MHz": 0.793}, "Si": {"Vzz_1e21_V_per_m2": 2.0, "asymmetry": 0.6}}}, "ground_state": {"method": "r²SCAN", "program": "our DFT code", "energy_above_hull_meV_per_atom": 0, "magnetic_order_without_4f_moments": "none"}, "notes_on_the_results": {"notes": ["In 10²¹ V/m², Vzz comes out as −5.41 (asymmetry 0.68) at Ho. That isn't given as a value, since the 4f electrons are frozen as a round shell, which leaves out their own gradient.", "By Löwdin's projections, Al1's p orbital along the axis of Vzz holds 0.57 electrons, and the two across it 0.72 each on average; Al2's p orbital along the axis of Vzz holds 0.81 electrons, and the two across it 0.68 each on average. These counts move charge from anions to cations, so they compare only between sites with like neighbours, and to about 0.03 electron. In our tests an imbalance of under 0.2 electron followed the gradient poorly.", "At Si, a coarser mesh of k-points may change the gradient by up to a quarter, or by 0.04 × 10²¹ V/m² where it is small.", "Where the asymmetry is near 1, Vzz's sign and axis say little."]}, "run_times": {"this_property": ["Our DFT code, r²SCAN single point with electric field gradients, 2 runs (7 atoms): 9 s (1,600 k-points) and 14 s (3,200 k-points) on 16 vCPUs (AMD EPYC).", "Our DFT code, r²SCAN single point (7 atoms, 750 k-points): 8 s on 16 vCPUs (AMD EPYC).", "Together these used 8.3 vCPU-minutes."]}}